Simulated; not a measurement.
{"formula": "Ti6PdAl3", "space_group": "P2_1/m", "property": "altermagnetism and spin splitting", "method": {"name": "r²SCAN", "program": "dft", "known_error": "Its classing of a given order agreed with a second analysis for all 137 antiferromagnets in our tests, so it is as sure as the calculated order and structure."}, "notes": ["In the calculated order, spins are parallel out to 2.72 Å, and opposed in all of the Ti1–Ti2 pairs at 2.82 Å and in all of the Ti1–Ti3 pairs at 2.82 Å. An element's sites are numbered as they come in the structure. The real crystal's pattern can be another.", "The remaining notes are on the crystal's structure and ground state.", "r²SCAN can give a metal moments that are too large, or that the real one lacks, and can choose the wrong order."], "values": {"is_altermagnet": false, "largest_spin_moment_within_a_sphere_μB": 0.67}, "structure": {"cell": {"a": 7.658, "b": 4.623, "c": 9.697, "beta": 108.78}, "sites": [["Ti", "2e", 0.0078, 0.25, 0.3495], ["Ti", "2e", 0.198, 0.25, 0.6398], ["Ti", "2e", 0.3961, 0.25, 0.4336], ["Ti", "2e", 0.5997, 0.25, 0.2254], ["Ti", "2e", 0.8037, 0.25, 0.0468], ["Ti", "2e", 0.9885, 0.25, 0.83], ["Pd", "2e", 0.3962, 0.25, 0.936], ["Al", "2e", 0.2036, 0.25, 0.1314], ["Al", "2e", 0.5984, 0.25, 0.7438], ["Al", "2e", 0.7934, 0.25, 0.5299]], "relaxed_in": "r²SCAN", "starting_structure": "a calculated one from the Alexandria database"}, "ground_state": {"method": "r²SCAN", "program": "dft", "energy_above_hull_meV_per_atom": 44, "magnetic_order": "antiferromagnetic"}, "notes_on_the_results": {"notes": ["It isn't an altermagnet, since a translation takes one spin's atoms to the other's, which makes the two spins' bands the same at every k-point. None of the orders that were searched is one."]}}